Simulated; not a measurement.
{"property": "core-level binding energies and their shifts (XPS)", "surface": "hydroxylated β-Ga₂O₃(010), with 5.8 terminal OH and 5.8 bridging OH per nm²", "species": "What this step leaves on the surface.", "step": "Later ligand exchange, on hydroxylated β-Ga₂O₃(010), with 5.8 terminal OH and 5.8 bridging OH per nm²: first Sn(NMe₂)₄ binds at O–H and loses NMe₂ as HNMe₂; and in this step the grafted group loses NMe₂ as HNMe₂ to another O–H", "equation": "O–H* + O–Sn(NMe₂)₃* → (O)₂Sn(NMe₂)₂* + HNMe₂", "notation": "A star marks what is bound to the surface. The atoms before a grafted atom count the surface's hydrogens that its ligands have taken, and it may be bonded to more. NMe₂ is dimethylamido.", "molecules": ["Sn(NMe₂)₄, tetrakis(dimethylamido)tin (TDMASn)", "HNMe₂, dimethylamine"], "structure_from": "r²SCAN+rVV10 in our DFT code relaxed it, after a search with a learned potential. Nothing here shows that the step occurs, and the product may have lower forms.", "series": ["Core levels after a step on several surfaces: first Sn(NMe₂)₄ binds at X–H and loses NMe₂ as HNMe₂; and in this step the grafted group loses NMe₂ as HNMe₂ to another X–H, changing the surface", "Core levels after a step on hydroxylated β-Ga₂O₃(010), with 5.8 terminal OH and 5.8 bridging OH per nm²: Sn(NMe₂)₄ loses one NMe₂ after another, the first as it arrives from the gas, changing the number of ligands already lost"], "slab": "The slab was cut from the bulk crystal, with 6 planes, of which the lowest 2 are held. Water was split on it, at places that were sought with the learned potential PET-MAD and ranked in r²SCAN+rVV10. Its back has the same ending, which is held too. Here its cell has 88 O, 48 Ga, 42 H, Sn, 4 C and 2 N in all, on 1.37 nm², which makes 0.73 of the added species per nm². The clean face is metastable, as a rearranged form of a slab of 168 atoms lies about 0.9 eV lower in r²SCAN+rVV10.", "definition": "A binding energy is the energy that takes one electron out of that atom's core shell, with the other electrons relaxed and the nuclei held, as in the main line of an X-ray photoelectron spectrum (XPS). It counts from the clean face's vacuum level, with the substrate's own lines held where they are on the clean face, as spectra are aligned in practice. A measured spectrum counts from the sample's Fermi level, and so lies several eV lower, so it's the distances between the lines here, the substrate's included, that compare with one. A shift is this line less the other, so that a positive one is a higher binding energy. Its initial-state part is the change in the depth of the shell's Kohn–Sham level without a hole, and its final-state part is the rest, which is negative where the hole is better screened. Satellites, multiplets and vibrations are left out.", "method": "Plane-wave PAW DFT in VASP 6.6.1, in r²SCAN, HSE06 and PBEsol, all on that one structure, with a cutoff of 450 eV, real-space projectors, Gaussian smearing of 0.05 eV, the Γ point, and the Coulomb kernel cut off across the vacuum. The PAW files are O, Ga_d, H, Sn_d, C and N_GW. Each energy is the difference of two self-consistent total energies, with and without the hole (ΔSCF). The hole is spherical and has no spin, and the rest of the core is frozen. The runs have no spin. The electron leaves the slab. Our own classical correction turns the thin slab, with a hole in every cell, into a thick solid with one hole. It treats the hole as a charge in a layered dielectric (after Komsa and Pasquarello, Phys. Rev. Lett. 110, 095505, 2013), whose permittivity is the slab's own answer to a field in r²SCAN. With a hole the bands' fillings are held, with few or no empty bands, so VASP's warnings of too few bands and of their order are expected. The energy is minimised until a step gains under 3 meV, or for at most 16 steps (twice, if those still gain over 30), in PBEsol from the ground state's orbitals, and then in each other functional from the last one's. That aims at the state which grows out of the ground state, though where the hole pulls an empty level down, electrons can drift into it. Charges are Bader's, from critic2, and count the hole's own. They're only a rough guide to a shift, since a hole makes its atom's basin swell, and the border between two atoms of one element moves easily. So a species' gain of Bader electrons overstates what the hole draws from the slab, most of all where its atom is bonded to the surface. A bond here is a distance within about 0.4 Å of the sum of two covalent radii.", "scale": "The calculation gives only differences, so each functional is made to match one measured line of each element, which no shift depends on: Sn 3d5/2 at 484.9 eV from the Fermi level in white tin (as given by the X-Ray Data Booklet), with HSE06 made to match r²SCAN on SnMe4 gas instead; N 1s at 405.52 eV in NH3 gas (as given by Jana and Herbert, 2023); C 1s at 290.84 eV in CH4 gas (as given by Wang and Chong, 2025); O 1s at 539.9 eV in H2O gas (as given by Ozaki et al., 2016); Ga 2p3/2 at 1116.4 eV from the Fermi level in gallium (as given by the X-Ray Data Booklet), with HSE06 made to match r²SCAN on GaMe3 gas instead. ", "known_errors": "Our lab check was on OH, water and small molecules on oxides, half of them on TiO₂. r²SCAN missed 14 measured shifts between two lines of one element in one sample by 0.30 eV on average, or 11% of their mean size (HSE06 by 0.31 eV and PBEsol by 0.29 eV), and by 1.1 at most, and had the right sign in 14 of the 14 of 0.2 eV or more. It missed 4 distances between lines of unlike elements by 0.34 eV on average, or 0.16% (HSE06 by 0.26 eV and PBEsol by 0.53 eV), and by 0.5 at most. That met our own marks. It had no case like this one, with such a species on this sort of substrate, so these values' errors may be larger. The scale of Sn and Ga is set in a metallic crystal, and carries over to other materials less well. On such scales r²SCAN's binding energies of gases were off from measurements by -0.1 to +0.1 eV for Sn, -1.2 to -0.3 eV for Ti, -1.1 to -0.3 eV for Cr, +0.3 to +0.4 eV for Fe and +0.2 to +0.9 eV for Co (at most 0.3%), and no other element was tested. A distance between such a line and another element's has that error too, and shifts between like compounds should be surer. On the molecules by which we chose the PAW files, r²SCAN's shifts differed on average from those of all-electron PySCF, whose whole core relaxes, by 0.03 eV for Sn (1%; 5 molecules; 0.17 eV in the final-state part alone), 0.04 eV for N (1%; 8 molecules; 0.02 eV in the final-state part alone), 0.05 eV for C (1%; 10 molecules; 0.03 eV in the final-state part alone), 0.03 eV for O (2%; 8 molecules; 0.05 eV in the final-state part alone) and 0.04 eV for Ga (2%; 4 molecules; 0.29 eV in the final-state part alone). In tests on a few insulators and semiconductors, a line moved by 0.03 eV on average and 0.16 at most with the holes twice as far apart, at the same coverage (21 holes, in PBEsol); by 0.03 eV on average and 0.10 at most with a thicker slab (9 holes, in PBEsol); by 0.01 eV on average and 0.08 at most with a finer k-mesh (15 holes, in PBEsol); by 0.03 eV on average and 0.13 at most with a cutoff of 600 eV and exact projectors (9 holes, in r²SCAN). Between our thin slabs of one compound, the distance of the substrate's own lines from each other varies by up to about 0.4 eV (0.7 in SrTiO₃). No shift of a surface species from a free molecule was checked against measurements, and such a one also has the error of the face's vacuum level. The lines are for this coverage, and include the field of the species in the other cells. In three PBEsol tests outside metals, a quarter of the coverage moved a line by 0.14 to 0.37 eV, or 14 to 27% of the species' change to the vacuum level. A line also depends on its structure: bonds 0.02 Å shorter moved one molecule's Hf 4f by 0.22 eV.", "substrate": {"about": "Its own lines are of a hole on one atom near the clean slab's middle, which is only 6 Å under its outermost atoms, moved by their initial-state shifts to the mean of that element's atoms there.", "binding_energy_eV": {"Ga 2p3/2": {"r²SCAN": 1122.49, "HSE06": 1122.66, "PBEsol": 1122.23}, "O 1s": {"r²SCAN": 535.74, "HSE06": 535.76, "PBEsol": 535.77}}, "standard_deviation_of_those_atoms'_levels_in_r²SCAN_eV": {"Ga": 0.1, "O": 0.19}, "electronic_permittivity_in_the_slab's_middle_in_r²SCAN": 3.8, "change_of_the_vacuum_level_from_the_clean_face's_in_r²SCAN_eV": 0.16}, "lines": [{"line": "Sn 3d5/2", "atom": "Sn1", "which_is": "Sn in C4H12N2Sn, bonded to 2 N, and to 4 O of the surface", "atoms_like_it_with_itself": 1, "bond_lengths_ang": {"N": [2.04, 2.07], "surface O": [2.09, 2.11, 2.2, 2.21]}, "height_over_the_clean_face's_outermost_heavy_atom_ang": 0.0, "binding_energy_eV": {"r²SCAN": 491.13, "HSE06": 491.26, "PBEsol": 490.85}, "shifts": [{"from": "free Sn(NMe2)4's Sn bonded to 4 N", "eV": {"r²SCAN": -0.35, "HSE06": -0.32, "PBEsol": -0.48}, "initial-state_part_in_r²SCAN_eV": 0.39, "final-state_part_in_r²SCAN_eV": -0.74}], "in_r²SCAN": {"bader_charge_without_and_with_the_hole_e": [2.38, 2.63], "species'_gain_of_bader_electrons_with_the_hole": 0.35, "correction_for_the_hole's_images_already_included_eV": 2.6}}, {"line": "N 1s", "atom": "N2", "which_is": "N in C4H12N2Sn, bonded to 2 C and Sn", "atoms_like_it_with_itself": 2, "bond_lengths_ang": {"C": [1.45, 1.45], "Sn": [2.04]}, "height_over_the_clean_face's_outermost_heavy_atom_ang": 1.2, "binding_energy_eV": {"r²SCAN": 402.37, "HSE06": 402.43, "PBEsol": 402.49}, "shifts": [{"from": "free Sn(NMe2)4's N bonded to 2 C and Sn", "eV": {"r²SCAN": -1.01, "HSE06": -1.01, "PBEsol": -1.05}, "initial-state_part_in_r²SCAN_eV": -0.28, "final-state_part_in_r²SCAN_eV": -0.73}], "in_r²SCAN": {"bader_charge_without_and_with_the_hole_e": [-1.26, -1.18], "species'_gain_of_bader_electrons_with_the_hole": 0.19, "range_of_the_like_atoms'_initial-state_shifts_from_this_one_eV": [0.0, 0.19], "correction_for_the_hole's_images_already_included_eV": 2.74}}, {"line": "C 1s", "atom": "C3", "which_is": "C in C4H12N2Sn, bonded to 3 H and N", "atoms_like_it_with_itself": 4, "bond_lengths_ang": {"H": [1.1, 1.1, 1.11], "N": [1.45]}, "height_over_the_clean_face's_outermost_heavy_atom_ang": 1.0, "binding_energy_eV": {"r²SCAN": 289.97, "HSE06": 290.02, "PBEsol": 289.88}, "shifts": [{"from": "free Sn(NMe2)4's C bonded to 3 H and N", "eV": {"r²SCAN": -1.0, "HSE06": -0.96, "PBEsol": -1.06}, "initial-state_part_in_r²SCAN_eV": -0.05, "final-state_part_in_r²SCAN_eV": -0.95}], "in_r²SCAN": {"bader_charge_without_and_with_the_hole_e": [0.38, -0.75], "species'_gain_of_bader_electrons_with_the_hole": 0.12, "range_of_the_like_atoms'_initial-state_shifts_from_this_one_eV": [-0.2, 0.33], "correction_for_the_hole's_images_already_included_eV": 2.71}}, {"line": "O 1s", "atom": "O4", "which_is": "surface O bonded to H and Ga, and to Sn of the species", "atoms_like_it_with_itself": 2, "bond_lengths_ang": {"H": [0.97], "Ga": [1.94], "species Sn": [2.09]}, "hydrogen_bonds": ["donated to O, 1.93 Å from the H"], "height_over_the_clean_face's_outermost_heavy_atom_ang": -0.4, "binding_energy_eV": {"r²SCAN": 536.83, "HSE06": 536.84, "PBEsol": 536.73}, "shifts": [{"from": "the substrate's own line", "eV": {"r²SCAN": 1.09, "HSE06": 1.08, "PBEsol": 0.96}, "initial-state_part_in_r²SCAN_eV": 0.45, "final-state_part_in_r²SCAN_eV": 0.64}], "in_r²SCAN": {"bader_charge_without_and_with_the_hole_e": [-1.3, -0.82], "range_of_the_like_atoms'_initial-state_shifts_from_this_one_eV": [0.0, 0.05], "correction_for_the_hole's_images_already_included_eV": 2.51}}, {"line": "O 1s", "atom": "O5", "which_is": "surface O bonded to 2 Ga, and to Sn of the species", "atoms_like_it_with_itself": 2, "bond_lengths_ang": {"Ga": [1.85, 1.89], "species Sn": [2.2]}, "height_over_the_clean_face's_outermost_heavy_atom_ang": -1.7, "binding_energy_eV": {"r²SCAN": 535.38, "HSE06": 535.39, "PBEsol": 535.41}, "shifts": [{"from": "the substrate's own line", "eV": {"r²SCAN": -0.36, "HSE06": -0.36, "PBEsol": -0.36}, "initial-state_part_in_r²SCAN_eV": -0.27, "final-state_part_in_r²SCAN_eV": -0.09}], "in_r²SCAN": {"bader_charge_without_and_with_the_hole_e": [-1.28, -0.79], "correction_for_the_hole's_images_already_included_eV": 2.42}}], "agreement_of_the_functionals": {"shifts_whose_sign_they_agree_on": 5, "shifts_whose_sign_they_disagree_on": 0, "their_mean_span": "0.09 eV, or 11% of the shifts' mean size"}, "clean_face's_top_atoms'_binding_energies_in_r²SCAN_eV": ["O bonded to H and Ga, 0.2 Å deep: 536.30", "O bonded to H and Ga, 0.6 Å deep: 536.90", "O bonded to H and 2 Ga, 1.7 Å deep: 536.92", "O bonded to 3 Ga, 1.9 Å deep: 535.66", "O bonded to 4 Ga, 3.3 Å deep: 535.92"], "structure": {"about": "In Å, with z along the outward normal. The atoms with lines are numbered, and the rest of the species and the slab's nearest atoms follow.", "cell_ang": [[11.595, 0.0, 0.0], [-2.913, 11.854, 0.0], [0.0, 0.0, 25.0]], "atoms": ["Sn1 0.00 0.00 0.00", "N2 -1.67 0.00 1.17", "C3 -2.56 1.12 1.02", "O4 -0.12 -2.04 -0.42", "O5 -1.38 -0.10 -1.71", "C -1.48 -0.37 2.56", "H -2.23 2.03 1.56", "H -3.56 0.88 1.40", "H -2.68 1.37 -0.04", "H -0.80 -1.21 2.65", "H -2.45 -0.67 3.00", "H -1.09 0.45 3.19", "C 2.47 1.07 1.28", "N 1.64 -0.12 1.25", "C 2.45 -1.31 1.09", "H 3.03 1.25 0.34", "H 1.86 1.95 1.48", "H 3.22 0.98 2.08", "H 2.92 -1.40 0.08", "H 1.86 -2.22 1.25", "H 3.26 -1.31 1.82", "H 0.71 -2.51 -0.66", "Ga -1.51 0.97 -3.21", "Ga -1.25 -1.96 -1.99", "O 0.13 2.07 -0.40", "O 1.39 0.15 -1.71", "H -0.71 2.52 -0.58", "H -6.79 0.52 -1.10", "Ga -7.01 -1.89 -1.92", "O -7.33 0.02 -1.78", "O -1.58 -3.81 -1.88", "O -4.23 0.01 -1.83", "H -5.96 -1.82 0.33", "Ga -4.62 1.92 -1.91", "H -6.09 2.39 -0.03", "O 1.51 -3.94 -1.66", "O -0.05 -1.95 -3.43", "O -2.75 -2.04 -3.30", "O -5.71 1.61 -0.44", "H -4.69 -0.47 -1.11", "O 0.01 2.00 -3.43", "Ga 1.22 2.00 -2.00", "O -3.06 2.00 -3.25", "O -1.52 0.04 -4.82", "Ga -0.14 -4.90 -1.63"]}, "run_times": ["the ground state of a slab in VASP, in PBEsol and then r²SCAN and then HSE06, with its answer to a field (185 atoms): 4,480 s on 16 vCPUs (AMD EPYC).", "a core hole of a slab in VASP, in PBEsol and then r²SCAN and then HSE06, 5 runs (185 atoms): 2,185 to 3,825 s each on 16 vCPUs (AMD EPYC, Intel Xeon)."]}